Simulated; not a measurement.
{"material": "amorphous Hf₀.₈Be₀.₂O₁.₈ on 4H-SiC", "family": "amorphous insulators on GaN and silicon carbide", "design": {"channel": "4H-SiC", "host": "Hf", "guest": "Be", "share": 0.2, "nitrogen": 0}, "what": "one periodic stack of amorphous Hf₀.₈Be₀.₂O₁.₈ and 4H-SiC(0001), with two interfaces", "formula": "Be7Hf28C120H24O75Si120", "method": "Quenched from the melt with the learned potential PET-MAD, and partly relaxed in r²SCAN with the channel's inner planes held. The barriers use this stack's line-up, HSE06 edges for the channel, and dielectric-dependent PBE0 edges for the vibrating glass. The channel is two mirrored halves, whose backs are capped with hydrogen and face each other across a gap.", "check_against_measurements": {"summary": "Barriers for holes were compared with 18 photoemission values from three groups, mostly of simple oxides on GaN. A change of insulator within one group's values was 0.63 eV off, against 1.03 eV for predicting no change, but among the metal oxides alone it was hardly better than predicting no change. Barriers for electrons failed the same check (1.6 eV off, no better than no change), and oxynitrides, the interface's own dipole and the other properties are unchecked.", "properties": {"barrier for holes": {"bar": "missed, with an error in a change of 0.63 eV, where 0.5 was allowed and predicting no change gives 1.03", "least_change_taken_as_resolved": "0.65 eV"}}, "failed": {"barrier for electrons": "an error in a change of 1.63 eV, against a bar of 0.50 and 1.60 for predicting no change"}}, "caveats": ["The hybrid's gaps of these glasses can miss those of real films by about 2 eV either way. Silica's is 9.9 eV against a measured 8.9 (Afanas'ev and Stesmans, 2000), and MgO's barriers on GaN are 2.3 eV for holes and 0.1 for electrons, against a measured 1.2 and 2.8 (Supardan and colleagues, 2019)."], "caution": "Some of these results are doubtful; see the notes after them.", "against_photoemission": "This very pair wasn't compared. In the check's HfO₂ on 4H-SiC, the insulator's conduction edge over the channel's valence edge is 0.23 eV above one group's measured value, and the barrier for holes is 0.57 eV above one group's measured value. This design may miss by another amount.", "quench_ps": 14.1, "barriers_ev": {"electrons": 1.13, "holes": 1.995}, "r2scan_gap_at_one_k_point_ev": 2.949, "largest_force_left_ev_angstrom": 0.089, "structure_from_learned_potential": {"lattice_angstrom": [[9.228, 5.328, 0.0], [-9.228, 5.328, 0.0], [0.0, 0.0, 43.689]], "sites_fractional": [["Si", 0.0006, 0.5077, 0.6295], ["Si", 0.1648, 0.835, 0.6266], ["Si", 0.0006, 0.0037, 0.627], ["Si", 0.1636, 0.3336, 0.6258], ["Si", 0.3306, 0.6677, 0.6273], ["Si", 0.3314, 0.1674, 0.6271], ["Si", 0.4992, 0.5065, 0.6265], ["Si", 0.6647, 0.8371, 0.6275], ["Si", 0.4985, 0.0008, 0.6279], ["Si", 0.6611, 0.337, 0.6294], ["Si", 0.832, 0.6699, 0.6274], ["Si", 0.8289, 0.1662, 0.6287], ["C", 0.1656, 0.6693, 0.6128], ["C", 0.3331, 0.0014, 0.6131], ["C", 0.1666, 0.1684, 0.6123], ["C", 0.3309, 0.5016, 0.6125], ["C", 0.498, 0.8353, 0.6132], ["C", 0.4967, 0.3364, 0.6131], ["C", 0.6668, 0.6713, 0.6129], ["C", 0.8322, 0.0025, 0.6131], ["C", 0.6642, 0.1693, 0.6146], ["C", 0.8312, 0.5017, 0.6143], ["C", 0.9988, 0.8356, 0.6129], ["C", 0.9957, 0.336, 0.6142], ["Si", 0.1663, 0.6668, 0.5698], ["Si", 0.3335, 0.0001, 0.5697], ["Si", 0.1669, 0.167, 0.5694], ["Si", 0.3329, 0.5001, 0.5695], ["Si", 0.4996, 0.8338, 0.5698], ["Si", 0.4994, 0.3339, 0.5699], ["Si", 0.667, 0.6676, 0.5696], ["Si", 0.8331, 0.0005, 0.5699], ["Si", 0.6663, 0.1673, 0.5704], ["Si", 0.833, 0.5, 0.5704], ["Si", 0.9996, 0.8335, 0.5697], ["Si", 0.9986, 0.3338, 0.5703], ["C", 0.1667, 0.5, 0.5553], ["C", 0.3333, 0.8333, 0.5553], ["C", 0.1667, 1.0, 0.5553], ["C", 0.3333, 0.3333, 0.5553], ["C", 0.5, 0.6667, 0.5553], ["C", 0.5, 0.1667, 0.5553], ["C", 0.6667, 0.5, 0.5553], ["C", 0.8333, 0.8333, 0.5553], ["C", 0.6667, 1.0, 0.5553], ["C", 0.8333, 0.3333, 0.5553], ["C", 0.0, 0.6667, 0.5553], ["C", 0.0, 0.1667, 0.5553], ["Si", 0.1667, 0.5, 0.512], ["Si", 0.3333, 0.8333, 0.512], ["Si", 0.1667, 1.0, 0.512], ["Si", 0.3333, 0.3333, 0.512], ["Si", 0.5, 0.6667, 0.512], ["Si", 0.5, 0.1667, 0.512], ["Si", 0.6667, 0.5, 0.512], ["Si", 0.8333, 0.8333, 0.512], ["Si", 0.6667, 1.0, 0.512], ["Si", 0.8333, 0.3333, 0.512], ["Si", 0.0, 0.6667, 0.512], ["Si", 0.0, 0.1667, 0.512], ["C", 0.1667, 0.6667, 0.4976], ["C", 0.3333, 0.0, 0.4976], ["C", 0.1667, 0.1667, 0.4976], ["C", 0.3333, 0.5, 0.4976], ["C", 0.5, 0.8333, 0.4976], ["C", 0.5, 0.3333, 0.4976], ["C", 0.6667, 0.6667, 0.4976], ["C", 0.8333, 0.0, 0.4976], ["C", 0.6667, 0.1667, 0.4976], ["C", 0.8333, 0.5, 0.4976], ["C", 0.0, 0.8333, 0.4976], ["C", 0.0, 0.3333, 0.4976], ["Si", 0.1667, 0.6667, 0.4544], ["Si", 0.3333, 0.0, 0.4544], ["Si", 0.1667, 0.1667, 0.4544], ["Si", 0.3333, 0.5, 0.4544], ["Si", 0.5, 0.8333, 0.4544], ["Si", 0.5, 0.3333, 0.4544], ["Si", 0.6667, 0.6667, 0.4544], ["Si", 0.8333, 0.0, 0.4544], ["Si", 0.6667, 0.1667, 0.4544], ["Si", 0.8333, 0.5, 0.4544], ["Si", 0.0, 0.8333, 0.4544], ["Si", 0.0, 0.3333, 0.4544], ["C", 1.0, 0.5, 0.4401], ["C", 0.1667, 0.8333, 0.4401], ["C", 0.0, 0.0, 0.4401], ["C", 0.1667, 0.3333, 0.4401], ["C", 0.3333, 0.6667, 0.4401], ["C", 0.3333, 0.1667, 0.4401], ["C", 0.5, 0.5, 0.4401], ["C", 0.6667, 0.8333, 0.4401], ["C", 0.5, 1.0, 0.4401], ["C", 0.6667, 0.3333, 0.4401], ["C", 0.8333, 0.6667, 0.4401], ["C", 0.8333, 0.1667, 0.4401], ["Si", 1.0, 0.5, 0.3967], ["Si", 0.1667, 0.8333, 0.3967], ["Si", 0.0, 0.0, 0.3967], ["Si", 0.1667, 0.3333, 0.3967], ["Si", 0.3333, 0.6667, 0.3967], ["Si", 0.3333, 0.1667, 0.3967], ["Si", 0.5, 0.5, 0.3967], ["Si", 0.6667, 0.8333, 0.3967], ["Si", 0.5, 1.0, 0.3967], ["Si", 0.6667, 0.3333, 0.3967], ["Si", 0.8333, 0.6667, 0.3967], ["Si", 0.8333, 0.1667, 0.3967], ["C", 0.1667, 0.6667, 0.3823], ["C", 0.3333, 0.0, 0.3823], ["C", 0.1667, 0.1667, 0.3823], ["C", 0.3333, 0.5, 0.3823], ["C", 0.5, 0.8333, 0.3823], ["C", 0.5, 0.3333, 0.3823], ["C", 0.6667, 0.6667, 0.3823], ["C", 0.8333, 0.0, 0.3823], ["C", 0.6667, 0.1667, 0.3823], ["C", 0.8333, 0.5, 0.3823], ["C", 0.0, 0.8333, 0.3823], ["C", 0.0, 0.3333, 0.3823], ["H", 0.1667, 0.6667, 0.3578], ["H", 0.3333, 0.0, 0.3578], ["H", 0.1667, 0.1667, 0.3578], ["H", 0.3333, 0.5, 0.3578], ["H", 0.5, 0.8333, 0.3578], ["H", 0.5, 0.3333, 0.3578], ["H", 0.6667, 0.6667, 0.3578], ["H", 0.8333, 0.0, 0.3578], ["H", 0.6667, 0.1667, 0.3578], ["H", 0.8333, 0.5, 0.3578], ["H", 0.0, 0.8333, 0.3578], ["H", 0.0, 0.3333, 0.3578], ["Si", 0.9992, 0.4994, 0.9987], ["Si", 0.1683, 0.8331, 0.9999], ["Si", 0.0041, 0.9986, 0.0003], ["Si", 0.1625, 0.3307, 0.0015], ["Si", 0.329, 0.6623, 0.9987], ["Si", 0.3326, 0.1754, 0.9986], ["Si", 0.5036, 0.5033, 0.0012], ["Si", 0.6657, 0.836, 0.9993], ["Si", 0.4988, 0.002, 1.0], ["Si", 0.6711, 0.3367, 0.9994], ["Si", 0.8372, 0.6689, 0.0002], ["Si", 0.8323, 0.1657, 0.9997], ["C", 0.1658, 0.6653, 0.0139], ["C", 0.3327, 0.0052, 0.0128], ["C", 0.166, 0.1672, 0.0152], ["C", 0.3329, 0.4984, 0.0142], ["C", 0.497, 0.8317, 0.0133], ["C", 0.5022, 0.3352, 0.0137], ["C", 0.6693, 0.6705, 0.0138], ["C", 0.8346, 0.9992, 0.0136], ["C", 0.6669, 0.1678, 0.0143], ["C", 0.836, 0.5026, 0.0141], ["C", 0.0016, 0.8329, 0.0148], ["C", 0.9979, 0.3337, 0.0143], ["Si", 0.1663, 0.6662, 0.0573], ["Si", 0.3332, 0.0014, 0.057], ["Si", 0.1667, 0.1666, 0.058], ["Si", 0.3332, 0.4998, 0.0576], ["Si", 0.4993, 0.8328, 0.0571], ["Si", 0.5002, 0.333, 0.0574], ["Si", 0.6674, 0.6677, 0.0576], ["Si", 0.8334, 0.9997, 0.0573], ["Si", 0.6667, 0.167, 0.0574], ["Si", 0.8342, 0.5006, 0.0575], ["Si", 0.0002, 0.8331, 0.0578], ["Si", 0.9993, 0.3335, 0.0576], ["C", 0.1667, 0.5, 0.0719], ["C", 0.3333, 0.8333, 0.0719], ["C", 0.1667, 1.0, 0.0719], ["C", 0.3333, 0.3333, 0.0719], ["C", 0.5, 0.6667, 0.0719], ["C", 0.5, 0.1667, 0.0719], ["C", 0.6667, 0.5, 0.0719], ["C", 0.8333, 0.8333, 0.0719], ["C", 0.6667, 1.0, 0.0719], ["C", 0.8333, 0.3333, 0.0719], ["C", 0.0, 0.6667, 0.0719], ["C", 0.0, 0.1667, 0.0719], ["Si", 0.1667, 0.5, 0.1153], ["Si", 0.3333, 0.8333, 0.1153], ["Si", 0.1667, 1.0, 0.1153], ["Si", 0.3333, 0.3333, 0.1153], ["Si", 0.5, 0.6667, 0.1153], ["Si", 0.5, 0.1667, 0.1153], ["Si", 0.6667, 0.5, 0.1153], ["Si", 0.8333, 0.8333, 0.1153], ["Si", 0.6667, 1.0, 0.1153], ["Si", 0.8333, 0.3333, 0.1153], ["Si", 0.0, 0.6667, 0.1153], ["Si", 0.0, 0.1667, 0.1153], ["C", 0.1667, 0.6667, 0.1297], ["C", 0.3333, 0.0, 0.1297], ["C", 0.1667, 0.1667, 0.1297], ["C", 0.3333, 0.5, 0.1297], ["C", 0.5, 0.8333, 0.1297], ["C", 0.5, 0.3333, 0.1297], ["C", 0.6667, 0.6667, 0.1297], ["C", 0.8333, 0.0, 0.1297], ["C", 0.6667, 0.1667, 0.1297], ["C", 0.8333, 0.5, 0.1297], ["C", 0.0, 0.8333, 0.1297], ["C", 0.0, 0.3333, 0.1297], ["Si", 0.1667, 0.6667, 0.1729], ["Si", 0.3333, 0.0, 0.1729], ["Si", 0.1667, 0.1667, 0.1729], ["Si", 0.3333, 0.5, 0.1729], ["Si", 0.5, 0.8333, 0.1729], ["Si", 0.5, 0.3333, 0.1729], ["Si", 0.6667, 0.6667, 0.1729], ["Si", 0.8333, 0.0, 0.1729], ["Si", 0.6667, 0.1667, 0.1729], ["Si", 0.8333, 0.5, 0.1729], ["Si", 0.0, 0.8333, 0.1729], ["Si", 0.0, 0.3333, 0.1729], ["C", 1.0, 0.5, 0.1872], ["C", 0.1667, 0.8333, 0.1872], ["C", 0.0, 0.0, 0.1872], ["C", 0.1667, 0.3333, 0.1872], ["C", 0.3333, 0.6667, 0.1872], ["C", 0.3333, 0.1667, 0.1872], ["C", 0.5, 0.5, 0.1872], ["C", 0.6667, 0.8333, 0.1872], ["C", 0.5, 1.0, 0.1872], ["C", 0.6667, 0.3333, 0.1872], ["C", 0.8333, 0.6667, 0.1872], ["C", 0.8333, 0.1667, 0.1872], ["Si", 1.0, 0.5, 0.2305], ["Si", 0.1667, 0.8333, 0.2305], ["Si", 0.0, 0.0, 0.2305], ["Si", 0.1667, 0.3333, 0.2305], ["Si", 0.3333, 0.6667, 0.2305], ["Si", 0.3333, 0.1667, 0.2305], ["Si", 0.5, 0.5, 0.2305], ["Si", 0.6667, 0.8333, 0.2305], ["Si", 0.5, 1.0, 0.2305], ["Si", 0.6667, 0.3333, 0.2305], ["Si", 0.8333, 0.6667, 0.2305], ["Si", 0.8333, 0.1667, 0.2305], ["C", 0.1667, 0.6667, 0.245], ["C", 0.3333, 0.0, 0.245], ["C", 0.1667, 0.1667, 0.245], ["C", 0.3333, 0.5, 0.245], ["C", 0.5, 0.8333, 0.245], ["C", 0.5, 0.3333, 0.245], ["C", 0.6667, 0.6667, 0.245], ["C", 0.8333, 0.0, 0.245], ["C", 0.6667, 0.1667, 0.245], ["C", 0.8333, 0.5, 0.245], ["C", 0.0, 0.8333, 0.245], ["C", 0.0, 0.3333, 0.245], ["H", 0.1667, 0.6667, 0.2695], ["H", 0.3333, 0.0, 0.2695], ["H", 0.1667, 0.1667, 0.2695], ["H", 0.3333, 0.5, 0.2695], ["H", 0.5, 0.8333, 0.2695], ["H", 0.5, 0.3333, 0.2695], ["H", 0.6667, 0.6667, 0.2695], ["H", 0.8333, 0.0, 0.2695], ["H", 0.6667, 0.1667, 0.2695], ["H", 0.8333, 0.5, 0.2695], ["H", 0.0, 0.8333, 0.2695], ["H", 0.0, 0.3333, 0.2695], ["O", 0.0776, 0.1243, 0.7319], ["Hf", 0.0677, 0.5872, 0.8715], ["O", 0.8198, 0.1476, 0.6667], ["Hf", 0.2667, 0.7764, 0.7588], ["O", 0.4522, 0.583, 0.8457], ["Hf", 0.4903, 0.3588, 0.6928], ["O", 0.9699, 0.6415, 0.9065], ["O", 0.2904, 0.63, 0.7322], ["O", 0.3409, 0.4046, 0.9162], ["O", 0.862, 0.839, 0.9144], ["O", 0.6098, 0.1376, 0.7888], ["O", 0.0139, 0.5359, 0.6666], ["Hf", 0.3283, 0.9877, 0.694], ["O", 0.1565, 0.9497, 0.895], ["O", 0.3349, 0.1585, 0.665], ["O", 0.111, 0.6368, 0.7823], ["Hf", 0.8108, 0.4217, 0.9246], ["Hf", 0.6921, 0.7094, 0.6978], ["O", 0.2511, 0.608, 0.895], ["O", 0.569, 0.7657, 0.7227], ["O", 0.1503, 0.3159, 0.9632], ["O", 0.2656, 0.1541, 0.7713], ["O", 0.0326, 0.0046, 0.963], ["O", 0.079, 0.4774, 0.8346], ["O", 0.8058, 0.1453, 0.828], ["O", 0.6242, 0.52, 0.7173], ["O", 0.5154, 0.1334, 0.8491], ["O", 0.6081, 0.4512, 0.8419], ["Be", 0.1347, 0.1611, 0.949], ["O", 0.169, 0.8272, 0.7215], ["O", 0.5065, 0.5225, 0.6642], ["O", 0.423, 0.1785, 0.7197], ["O", 0.8814, 0.7704, 0.7216], ["O", 0.9641, 0.636, 0.834], ["Hf", 0.2288, 0.3132, 0.7596], ["O", 0.8353, 0.6787, 0.6654], ["O", 0.3336, 0.2664, 0.8691], ["O", 0.5121, 0.5093, 0.963], ["Hf", 0.988, 0.6757, 0.6971], ["O", 0.0248, 0.8964, 0.7852], ["Be", 0.0061, 0.5482, 0.8079], ["Hf", 0.6578, 0.0269, 0.9348], ["O", 0.6567, 0.8373, 0.6649], ["O", 0.0446, 0.3523, 0.7153], ["O", 0.2624, 0.792, 0.8575], ["O", 0.1642, 0.8399, 0.6645], ["Hf", 0.0212, 0.2831, 0.8203], ["O", 0.3056, 0.6335, 0.9617], ["Hf", 0.6332, 0.9648, 0.7982], ["Hf", 0.4522, 0.1494, 0.7642], ["Hf", 0.5018, 0.505, 0.8059], ["O", 0.5047, 0.0017, 0.9629], ["O", 0.6903, 0.3551, 0.9626], ["Hf", 0.898, 0.3496, 0.7475], ["O", 0.4633, 0.7981, 0.7762], ["O", 0.5542, 0.68, 0.8993], ["O", 0.7855, 0.3425, 0.8602], ["Be", 0.1948, 0.0094, 0.7934], ["O", 0.3099, 0.958, 0.7831], ["O", 0.8228, 0.1531, 0.9626], ["O", 0.4524, 0.956, 0.7259], ["O", 0.9974, 0.4876, 0.9604], ["Hf", 0.6864, 0.1211, 0.8685], ["O", 0.408, 0.521, 0.7675], ["O", 0.2481, 0.3239, 0.8107], ["O", 0.8589, 0.4049, 0.7932], ["O", 0.5116, 0.9379, 0.8969], ["Hf", 0.6347, 0.9821, 0.7032], ["O", 0.1524, 0.3262, 0.6635], ["Hf", 0.2369, 0.5008, 0.6962], ["O", 0.3242, 0.6559, 0.6643], ["O", 0.0123, 0.0207, 0.664], ["Hf", 0.6788, 0.3198, 0.8209], ["Be", 0.2455, 0.2632, 0.8976], ["O", 0.6635, 0.5011, 0.91], ["Hf", 0.6794, 0.6816, 0.9337], ["O", 0.8429, 0.6786, 0.9619], ["Be", 0.2257, 0.2089, 0.8382], ["Hf", 0.0359, 0.8263, 0.9305], ["Hf", 0.9527, 0.0118, 0.8834], ["Hf", 0.3062, 0.9963, 0.8617], ["O", 0.1068, 0.1593, 0.9136], ["O", 0.3181, 0.382, 0.7146], ["O", 0.6389, 0.3403, 0.6661], ["Hf", 0.4402, 0.7534, 0.872], ["O", 0.5758, 0.9031, 0.8412], ["O", 0.9183, 0.519, 0.7265], ["O", 0.215, 0.0504, 0.8295], ["O", 0.9922, 0.4169, 0.9044], ["O", 0.5361, 0.3384, 0.7886], ["O", 0.6995, 0.6633, 0.7968], ["Be", 0.3934, 0.3694, 0.9469], ["Hf", 0.166, 0.4802, 0.9333], ["O", 0.7417, 0.1705, 0.7285], ["O", 0.3204, 0.212, 0.9611], ["Hf", 0.9905, 0.1561, 0.6922], ["O", 0.0676, 0.175, 0.8519], ["O", 0.4943, 0.9943, 0.6668], ["Hf", 0.8881, 0.759, 0.8171], ["O", 0.691, 0.2102, 0.9124], ["O", 0.7948, 0.0441, 0.8951], ["O", 0.8747, 0.8669, 0.85], ["O", 0.796, 0.9633, 0.7778], ["Be", 0.4498, 0.6767, 0.7497], ["O", 0.1639, 0.8266, 0.9627], ["Hf", 0.9243, 0.9392, 0.7494], ["O", 0.0381, 0.2993, 0.7741], ["O", 0.8197, 0.9727, 0.7116], ["O", 0.6615, 0.8372, 0.9606], ["Hf", 0.5067, 0.4761, 0.8781]]}, "structure_after_r2scan": {"lattice_angstrom": [[9.228, 5.328, 0.0], [-9.228, 5.328, 0.0], [0.0, 0.0, 43.689]], "sites_fractional": [["Si", 0.9992, 0.505, 0.6285], ["Si", 0.1652, 0.8338, 0.6265], ["Si", 0.0003, 0.0034, 0.6277], ["Si", 0.1626, 0.3313, 0.6261], ["Si", 0.3296, 0.6657, 0.6272], ["Si", 0.3323, 0.1647, 0.6275], ["Si", 0.4939, 0.5005, 0.6268], ["Si", 0.6643, 0.8337, 0.6274], ["Si", 0.4993, 0.9982, 0.6273], ["Si", 0.6634, 0.3357, 0.6283], ["Si", 0.8329, 0.6677, 0.6272], ["Si", 0.8282, 0.1629, 0.6281], ["C", 0.1654, 0.6679, 0.6126], ["C", 0.3334, 0.9994, 0.6131], ["C", 0.1672, 0.167, 0.6127], ["C", 0.3289, 0.4992, 0.6124], ["C", 0.4981, 0.8327, 0.6131], ["C", 0.4967, 0.334, 0.6132], ["C", 0.6645, 0.6665, 0.6137], ["C", 0.8315, 0.9994, 0.613], ["C", 0.6642, 0.1673, 0.6142], ["C", 0.8313, 0.5004, 0.6134], ["C", 0.9989, 0.8351, 0.6132], ["C", 0.9952, 0.3333, 0.6142], ["Si", 0.1664, 0.6667, 0.5697], ["Si", 0.3336, 0.9998, 0.5697], ["Si", 0.1671, 0.1667, 0.5697], ["Si", 0.3324, 0.4996, 0.5695], ["Si", 0.4996, 0.8333, 0.5698], ["Si", 0.4992, 0.3334, 0.5699], ["Si", 0.6664, 0.6666, 0.5699], ["Si", 0.8331, 0.9998, 0.5699], ["Si", 0.6664, 0.1668, 0.5702], ["Si", 0.833, 0.4999, 0.5701], ["Si", 0.9997, 0.8336, 0.5698], ["Si", 0.9986, 0.3333, 0.5702], ["C", 0.1667, 0.5, 0.5553], ["C", 0.3333, 0.8333, 0.5553], ["C", 0.1667, 1.0, 0.5553], ["C", 0.3333, 0.3333, 0.5553], ["C", 0.5, 0.6667, 0.5553], ["C", 0.5, 0.1667, 0.5553], ["C", 0.6667, 0.5, 0.5553], ["C", 0.8333, 0.8333, 0.5553], ["C", 0.6667, 1.0, 0.5553], ["C", 0.8333, 0.3333, 0.5553], ["C", 0.0, 0.6667, 0.5553], ["C", 0.0, 0.1667, 0.5553], ["Si", 0.1667, 0.5, 0.512], ["Si", 0.3333, 0.8333, 0.512], ["Si", 0.1667, 1.0, 0.512], ["Si", 0.3333, 0.3333, 0.512], ["Si", 0.5, 0.6667, 0.512], ["Si", 0.5, 0.1667, 0.512], ["Si", 0.6667, 0.5, 0.512], ["Si", 0.8333, 0.8333, 0.512], ["Si", 0.6667, 1.0, 0.512], ["Si", 0.8333, 0.3333, 0.512], ["Si", 0.0, 0.6667, 0.512], ["Si", 0.0, 0.1667, 0.512], ["C", 0.1667, 0.6667, 0.4976], ["C", 0.3333, 0.0, 0.4976], ["C", 0.1667, 0.1667, 0.4976], ["C", 0.3333, 0.5, 0.4976], ["C", 0.5, 0.8333, 0.4976], ["C", 0.5, 0.3333, 0.4976], ["C", 0.6667, 0.6667, 0.4976], ["C", 0.8333, 0.0, 0.4976], ["C", 0.6667, 0.1667, 0.4976], ["C", 0.8333, 0.5, 0.4976], ["C", 0.0, 0.8333, 0.4976], ["C", 0.0, 0.3333, 0.4976], ["Si", 0.1667, 0.6667, 0.4544], ["Si", 0.3333, 0.0, 0.4544], ["Si", 0.1667, 0.1667, 0.4544], ["Si", 0.3333, 0.5, 0.4544], ["Si", 0.5, 0.8333, 0.4544], ["Si", 0.5, 0.3333, 0.4544], ["Si", 0.6667, 0.6667, 0.4544], ["Si", 0.8333, 0.0, 0.4544], ["Si", 0.6667, 0.1667, 0.4544], ["Si", 0.8333, 0.5, 0.4544], ["Si", 0.0, 0.8333, 0.4544], ["Si", 0.0, 0.3333, 0.4544], ["C", 1.0, 0.5, 0.4401], ["C", 0.1667, 0.8333, 0.4401], ["C", 0.0, 0.0, 0.4401], ["C", 0.1667, 0.3333, 0.4401], ["C", 0.3333, 0.6667, 0.4401], ["C", 0.3333, 0.1667, 0.4401], ["C", 0.5, 0.5, 0.4401], ["C", 0.6667, 0.8333, 0.4401], ["C", 0.5, 1.0, 0.4401], ["C", 0.6667, 0.3333, 0.4401], ["C", 0.8333, 0.6667, 0.4401], ["C", 0.8333, 0.1667, 0.4401], ["Si", 1.0, 0.5, 0.3967], ["Si", 0.1667, 0.8333, 0.3967], ["Si", 0.0, 0.0, 0.3967], ["Si", 0.1667, 0.3333, 0.3967], ["Si", 0.3333, 0.6667, 0.3967], ["Si", 0.3333, 0.1667, 0.3967], ["Si", 0.5, 0.5, 0.3967], ["Si", 0.6667, 0.8333, 0.3967], ["Si", 0.5, 1.0, 0.3967], ["Si", 0.6667, 0.3333, 0.3967], ["Si", 0.8333, 0.6667, 0.3967], ["Si", 0.8333, 0.1667, 0.3967], ["C", 0.1667, 0.6667, 0.3823], ["C", 0.3333, 0.0, 0.3823], ["C", 0.1667, 0.1667, 0.3823], ["C", 0.3333, 0.5, 0.3823], ["C", 0.5, 0.8333, 0.3823], ["C", 0.5, 0.3333, 0.3823], ["C", 0.6667, 0.6667, 0.3823], ["C", 0.8333, 0.0, 0.3823], ["C", 0.6667, 0.1667, 0.3823], ["C", 0.8333, 0.5, 0.3823], ["C", 0.0, 0.8333, 0.3823], ["C", 0.0, 0.3333, 0.3823], ["H", 0.1667, 0.6667, 0.3578], ["H", 0.3333, 0.0, 0.3578], ["H", 0.1667, 0.1667, 0.3578], ["H", 0.3333, 0.5, 0.3578], ["H", 0.5, 0.8333, 0.3578], ["H", 0.5, 0.3333, 0.3578], ["H", 0.6667, 0.6667, 0.3578], ["H", 0.8333, 0.0, 0.3578], ["H", 0.6667, 0.1667, 0.3578], ["H", 0.8333, 0.5, 0.3578], ["H", 0.0, 0.8333, 0.3578], ["H", 0.0, 0.3333, 0.3578], ["Si", 0.0006, 0.4981, 0.9992], ["Si", 0.1699, 0.8323, 1.0], ["Si", 0.0055, 0.9978, 0.0001], ["Si", 0.1653, 0.3296, 0.0014], ["Si", 0.3301, 0.661, 0.9988], ["Si", 0.334, 0.1722, 0.9993], ["Si", 0.5049, 0.501, 0.0012], ["Si", 0.6673, 0.8334, 0.9993], ["Si", 0.5011, 0.0004, 0.9998], ["Si", 0.6722, 0.3344, 0.9994], ["Si", 0.8393, 0.6675, 0.0003], ["Si", 0.8339, 0.1643, 0.9997], ["C", 0.1672, 0.6645, 0.014], ["C", 0.3349, 0.0033, 0.013], ["C", 0.1674, 0.166, 0.0153], ["C", 0.335, 0.4976, 0.0141], ["C", 0.4986, 0.8303, 0.0132], ["C", 0.5038, 0.3334, 0.014], ["C", 0.6707, 0.6686, 0.0138], ["C", 0.8358, 0.9979, 0.0135], ["C", 0.6683, 0.1665, 0.0143], ["C", 0.8367, 0.5007, 0.0142], ["C", 0.0032, 0.8322, 0.0148], ["C", 0.0001, 0.3325, 0.0142], ["Si", 0.1664, 0.666, 0.0573], ["Si", 0.3336, 0.0011, 0.057], ["Si", 0.1667, 0.1664, 0.058], ["Si", 0.3334, 0.4996, 0.0575], ["Si", 0.4995, 0.8324, 0.057], ["Si", 0.5005, 0.3327, 0.0574], ["Si", 0.6676, 0.6674, 0.0575], ["Si", 0.8336, 0.9994, 0.0572], ["Si", 0.6669, 0.1668, 0.0574], ["Si", 0.8343, 0.5002, 0.0575], ["Si", 0.0004, 0.833, 0.0577], ["Si", 0.9996, 0.3332, 0.0575], ["C", 0.1667, 0.5, 0.0719], ["C", 0.3333, 0.8333, 0.0719], ["C", 0.1667, 1.0, 0.0719], ["C", 0.3333, 0.3333, 0.0719], ["C", 0.5, 0.6667, 0.0719], ["C", 0.5, 0.1667, 0.0719], ["C", 0.6667, 0.5, 0.0719], ["C", 0.8333, 0.8333, 0.0719], ["C", 0.6667, 1.0, 0.0719], ["C", 0.8333, 0.3333, 0.0719], ["C", 0.0, 0.6667, 0.0719], ["C", 0.0, 0.1667, 0.0719], ["Si", 0.1667, 0.5, 0.1153], ["Si", 0.3333, 0.8333, 0.1153], ["Si", 0.1667, 1.0, 0.1153], ["Si", 0.3333, 0.3333, 0.1153], ["Si", 0.5, 0.6667, 0.1153], ["Si", 0.5, 0.1667, 0.1153], ["Si", 0.6667, 0.5, 0.1153], ["Si", 0.8333, 0.8333, 0.1153], ["Si", 0.6667, 1.0, 0.1153], ["Si", 0.8333, 0.3333, 0.1153], ["Si", 0.0, 0.6667, 0.1153], ["Si", 0.0, 0.1667, 0.1153], ["C", 0.1667, 0.6667, 0.1297], ["C", 0.3333, 0.0, 0.1297], ["C", 0.1667, 0.1667, 0.1297], ["C", 0.3333, 0.5, 0.1297], ["C", 0.5, 0.8333, 0.1297], ["C", 0.5, 0.3333, 0.1297], ["C", 0.6667, 0.6667, 0.1297], ["C", 0.8333, 0.0, 0.1297], ["C", 0.6667, 0.1667, 0.1297], ["C", 0.8333, 0.5, 0.1297], ["C", 0.0, 0.8333, 0.1297], ["C", 0.0, 0.3333, 0.1297], ["Si", 0.1667, 0.6667, 0.1729], ["Si", 0.3333, 0.0, 0.1729], ["Si", 0.1667, 0.1667, 0.1729], ["Si", 0.3333, 0.5, 0.1729], ["Si", 0.5, 0.8333, 0.1729], ["Si", 0.5, 0.3333, 0.1729], ["Si", 0.6667, 0.6667, 0.1729], ["Si", 0.8333, 0.0, 0.1729], ["Si", 0.6667, 0.1667, 0.1729], ["Si", 0.8333, 0.5, 0.1729], ["Si", 0.0, 0.8333, 0.1729], ["Si", 0.0, 0.3333, 0.1729], ["C", 1.0, 0.5, 0.1872], ["C", 0.1667, 0.8333, 0.1872], ["C", 0.0, 0.0, 0.1872], ["C", 0.1667, 0.3333, 0.1872], ["C", 0.3333, 0.6667, 0.1872], ["C", 0.3333, 0.1667, 0.1872], ["C", 0.5, 0.5, 0.1872], ["C", 0.6667, 0.8333, 0.1872], ["C", 0.5, 1.0, 0.1872], ["C", 0.6667, 0.3333, 0.1872], ["C", 0.8333, 0.6667, 0.1872], ["C", 0.8333, 0.1667, 0.1872], ["Si", 1.0, 0.5, 0.2305], ["Si", 0.1667, 0.8333, 0.2305], ["Si", 0.0, 0.0, 0.2305], ["Si", 0.1667, 0.3333, 0.2305], ["Si", 0.3333, 0.6667, 0.2305], ["Si", 0.3333, 0.1667, 0.2305], ["Si", 0.5, 0.5, 0.2305], ["Si", 0.6667, 0.8333, 0.2305], ["Si", 0.5, 1.0, 0.2305], ["Si", 0.6667, 0.3333, 0.2305], ["Si", 0.8333, 0.6667, 0.2305], ["Si", 0.8333, 0.1667, 0.2305], ["C", 0.1667, 0.6667, 0.245], ["C", 0.3333, 0.0, 0.245], ["C", 0.1667, 0.1667, 0.245], ["C", 0.3333, 0.5, 0.245], ["C", 0.5, 0.8333, 0.245], ["C", 0.5, 0.3333, 0.245], ["C", 0.6667, 0.6667, 0.245], ["C", 0.8333, 0.0, 0.245], ["C", 0.6667, 0.1667, 0.245], ["C", 0.8333, 0.5, 0.245], ["C", 0.0, 0.8333, 0.245], ["C", 0.0, 0.3333, 0.245], ["H", 0.1667, 0.6667, 0.2695], ["H", 0.3333, 0.0, 0.2695], ["H", 0.1667, 0.1667, 0.2695], ["H", 0.3333, 0.5, 0.2695], ["H", 0.5, 0.8333, 0.2695], ["H", 0.5, 0.3333, 0.2695], ["H", 0.6667, 0.6667, 0.2695], ["H", 0.8333, 0.0, 0.2695], ["H", 0.6667, 0.1667, 0.2695], ["H", 0.8333, 0.5, 0.2695], ["H", 0.0, 0.8333, 0.2695], ["H", 0.0, 0.3333, 0.2695], ["O", 0.0829, 0.1237, 0.7312], ["Hf", 0.0738, 0.577, 0.8713], ["O", 0.8177, 0.1427, 0.6661], ["Hf", 0.2742, 0.7602, 0.7581], ["O", 0.4573, 0.5633, 0.8461], ["Hf", 0.5064, 0.3562, 0.6932], ["O", 0.9792, 0.6336, 0.9066], ["O", 0.3072, 0.6216, 0.7316], ["O", 0.3666, 0.3832, 0.9149], ["O", 0.8662, 0.8304, 0.9146], ["O", 0.6188, 0.1204, 0.7873], ["O", 0.0064, 0.5312, 0.6653], ["Hf", 0.3386, 0.985, 0.6935], ["O", 0.1543, 0.9425, 0.8943], ["O", 0.3416, 0.1547, 0.6654], ["O", 0.1182, 0.6137, 0.781], ["Hf", 0.8097, 0.4081, 0.9242], ["Hf", 0.7144, 0.7185, 0.6982], ["O", 0.2537, 0.5888, 0.8951], ["O", 0.5775, 0.7582, 0.7227], ["O", 0.1557, 0.3142, 0.9629], ["O", 0.2707, 0.1373, 0.7695], ["O", 0.0353, 0.0037, 0.9631], ["O", 0.0867, 0.4651, 0.8349], ["O", 0.8102, 0.1346, 0.828], ["O", 0.6442, 0.5247, 0.7155], ["O", 0.5202, 0.1114, 0.848], ["O", 0.6119, 0.428, 0.8417], ["Be", 0.1421, 0.1579, 0.9489], ["O", 0.1856, 0.8176, 0.7209], ["O", 0.4806, 0.5021, 0.6649], ["O", 0.4438, 0.1764, 0.7193], ["O", 0.9013, 0.771, 0.7217], ["O", 0.9751, 0.6263, 0.8331], ["Hf", 0.2394, 0.3029, 0.7594], ["O", 0.84, 0.6769, 0.6651], ["O", 0.3402, 0.2393, 0.8682], ["O", 0.517, 0.5041, 0.9631], ["Hf", 0.9986, 0.6712, 0.6961], ["O", 0.0328, 0.8828, 0.784], ["Be", 0.0147, 0.5343, 0.8078], ["Hf", 0.6623, 0.017, 0.9354], ["O", 0.6584, 0.8324, 0.6651], ["O", 0.0784, 0.3646, 0.7164], ["O", 0.2671, 0.7832, 0.8593], ["O", 0.1688, 0.8406, 0.6644], ["Hf", 0.0274, 0.2709, 0.8203], ["O", 0.3055, 0.6305, 0.9618], ["Hf", 0.642, 0.9492, 0.7983], ["Hf", 0.4595, 0.1315, 0.7634], ["Hf", 0.509, 0.4865, 0.806], ["O", 0.5096, 0.9986, 0.9628], ["O", 0.6898, 0.3488, 0.9624], ["Hf", 0.925, 0.3546, 0.7471], ["O", 0.4721, 0.7868, 0.7761], ["O", 0.5599, 0.6656, 0.899], ["O", 0.7895, 0.3279, 0.8602], ["Be", 0.2019, 0.9937, 0.7917], ["O", 0.3158, 0.9411, 0.7825], ["O", 0.8263, 0.1529, 0.9626], ["O", 0.4703, 0.959, 0.7263], ["O", 0.9984, 0.4857, 0.9607], ["Hf", 0.6924, 0.1065, 0.8688], ["O", 0.4201, 0.5121, 0.768], ["O", 0.26, 0.3094, 0.8103], ["O", 0.8696, 0.3911, 0.7933], ["O", 0.5231, 0.9196, 0.8977], ["Hf", 0.6432, 0.9741, 0.7022], ["O", 0.1527, 0.325, 0.6639], ["Hf", 0.2753, 0.4978, 0.695], ["O", 0.3247, 0.6558, 0.6643], ["O", 0.0093, 0.0246, 0.6646], ["Hf", 0.6862, 0.3004, 0.8201], ["Be", 0.26, 0.2451, 0.8974], ["O", 0.6769, 0.4957, 0.9097], ["Hf", 0.6835, 0.6729, 0.9337], ["O", 0.8477, 0.6759, 0.9622], ["Be", 0.2316, 0.1924, 0.8373], ["Hf", 0.039, 0.816, 0.9301], ["Hf", 0.9629, 0.0034, 0.8837], ["Hf", 0.3097, 0.9904, 0.8613], ["O", 0.1172, 0.1566, 0.9134], ["O", 0.337, 0.3685, 0.7161], ["O", 0.6493, 0.341, 0.6652], ["Hf", 0.4456, 0.7378, 0.8722], ["O", 0.5828, 0.8844, 0.8414], ["O", 0.9308, 0.5175, 0.7264], ["O", 0.2184, 0.0339, 0.8278], ["O", 0.9914, 0.4052, 0.9048], ["O", 0.544, 0.3207, 0.788], ["O", 0.7066, 0.6498, 0.7986], ["Be", 0.4094, 0.359, 0.9468], ["Hf", 0.161, 0.4747, 0.9346], ["O", 0.7856, 0.1707, 0.7256], ["O", 0.3236, 0.2049, 0.9618], ["Hf", 0.9872, 0.1614, 0.6932], ["O", 0.0753, 0.1621, 0.8511], ["O", 0.4984, 0.9897, 0.6663], ["Hf", 0.8989, 0.75, 0.8167], ["O", 0.6891, 0.197, 0.9122], ["O", 0.8071, 0.0397, 0.8957], ["O", 0.8887, 0.858, 0.85], ["O", 0.8073, 0.9509, 0.7785], ["Be", 0.4616, 0.6672, 0.75], ["O", 0.1686, 0.8266, 0.9629], ["Hf", 0.9393, 0.9376, 0.7491], ["O", 0.0499, 0.2886, 0.7747], ["O", 0.8249, 0.9582, 0.7113], ["O", 0.665, 0.831, 0.9605], ["Hf", 0.5159, 0.4602, 0.8778]]}, "definitions": "The barrier for holes is the channel's valence edge less the insulator's, and that for electrons is the insulator's conduction edge less the channel's. By our own rule, the glass's valence edge passes over one filled level for every 20 anions, which in oxides usually puts it 0.2 to 0.7 eV under the highest, and with nitrogen can put it further. Its conduction edge passes over up to as many empty levels that are spread over fewer than ten atoms.", "notes_on_the_results": {"known_limit": "Against 12 measured cases on GaN and SiC, ten of this method's conduction edges were within about 0.8 eV, as often high as low. MgO's was about 3 eV too low, and that of an oxide of Al and Ti 1.5 eV too high. So a change in the barrier for electrons between insulators was no better than predicting none. "}, "run_times": ["r²SCAN and HSE06 on the channel's crystal (8 atoms): 8 s on 16 vCPUs (Intel Xeon).", "melt, quench and vibrations of the glass with PET-MAD, 6 runs (98 atoms): 2,570 to 3,251 s each on 4 vCPUs (AMD EPYC).", "r²SCAN relaxation of the glass in the DFT code, 6 runs (98 atoms): 114 to 414 s each on 16 vCPUs (AMD EPYC, Intel Xeon).", "levels of the glass in the DFT code, once with HSE06 and twice with dielectric-dependent PBE0, 6 runs (98 atoms): 385 to 1,327 s each on 16 vCPUs (AMD EPYC, Intel Xeon).", "melt and quench of the insulator on the channel with PET-MAD, 10 runs (278 atoms): 1,221 to 2,126 s each on 16 vCPUs (AMD EPYC).", "r²SCAN relaxation of the stack in the DFT code, 10 runs (374 atoms): 229 to 441 s each on 16 vCPUs (AMD EPYC, Intel Xeon)."]}